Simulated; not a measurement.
{"formula": "Hf3N4", "space_group": "C2/m", "property": "lattice thermal conductivity", "of": {"temperature_K": 300}, "method": {"name": "the phonons' Boltzmann equation with three-phonon, four-phonon and isotope scattering, and wave-like tunnelling between branches, on forces from r²SCAN", "program": "The DFT code, phono3py 4.13 and FourPhonon 1.3, with our own scripts for the force constants", "known_error": "In our test of r²SCAN near 300 K on 44 crystals that are bonded in three dimensions, it lay typically 13% above single crystals' measured values and 50% above polycrystals', and one in ten was off by a factor of 2."}, "notes": ["The conductivity is a mean over directions, for the perfect lattice as it is at 0 K, whether or not that survives to this temperature.", "The force constants were fitted to the forces in 206 randomly displaced supercells, with Born charges found by perturbation theory with r²SCAN.", "The strongest bonds set the cubic forces' share, which says little of a loosely held atom.", "The carriers' medians are weighted by the heat that each mode carries, and that of the free path needn't be the product of the other two. These medians follow whichever modes still carry the heat, so more scattering can raise them.", "Branches are counted from the lowest at each wavevector.", "The phonons' mesh has 1,530 wavevectors, and a listed mode's share of the heat is that of all its equivalent wavevectors together. The modes nearest Γ also stand for the longer waves that the mesh misses, so their shares, and those of the lowest frequencies, depend on the mesh.", "Tunnelling between branches is in the conductivity, and is left out of the shares of the heat and of the medians.", "The grains' walls are taken to scatter every phonon. The values by axis within one grain have the bulk crystal's tunnelling.", "An element's sites are numbered in the order in which the structure lists them.", "Wavevectors q are in the reciprocal axes of the conventional cell.", "The values leave out spin–orbit coupling.", "The remaining notes are on the crystal's structure and ground state.", "The gap in r²SCAN is typically 20 to 30% too narrow, by our tests."], "structure": {"cell": {"a": 10.579, "b": 3.201, "c": 5.631, "beta": 105.48}, "sites": [["Hf", "2a", 0, 0, 0], ["Hf", "4i", 0.2272, 0, 0.7262], ["N", "4i", 0.1547, 0, 0.3401], ["N", "4i", 0.3799, 0, 0.1098]], "relaxed_in": "r²SCAN", "starting_structure": "a calculated one from the Open Quantum Materials Database"}, "values": {"conductivity_W_per_m_K": 13, "conductivity_by_axis_W_per_m_K": {"a": 10, "b": 18, "c": 11}, "isotopically_pure_conductivity_W_per_m_K": 13, "conductivity_in_100_nm_grains_W_per_m_K": 8.2, "conductivity_by_axis_within_one_100_nm_grain_W_per_m_K": {"a": 5.9, "b": 12, "c": 6.7}, "frequency_below_which_heat_is_carried_in_100_nm_grains_cm-1": {"50%": 112, "90%": 252}, "percent_of_heat_by_the_lowest_three_branches_in_100_nm_grains": 48, "lattice_thermal_diffusivity_mm2_per_s": 5.4, "isochoric_heat_capacity_MJ_per_m3_K": 2.39, "heat_carriers": {"median_free_path_nm": 34, "median_speed_km_per_s": 2.9, "median_lifetime_ps": 13, "percent_of_heat_capacity_that_carries_half_the_heat": 2.0}, "frequency_below_which_heat_is_carried_cm-1": {"50%": 79, "90%": 206}, "percent_of_heat_by_frequency_cm-1": {"0 to 50": 29, "50 to 100": 32, "100 to 150": 18, "150 to 200": 11, "200 to 250": 4, "250 to 300": 0, "300 to 350": 1, "350 to 400": 2, "over 400": 4}, "percent_of_heat_by_branch": {"1": 15, "2": 26, "3": 23, "4": 7, "5": 4, "6": 8, "7 to 21": 18}, "modes_that_carry_the_most_heat": [{"branch": 3, "at": "q = (1/5, 0, 0)", "equivalent_wavevectors": 2, "frequency_cm-1": 37, "speed_km_per_s": 5.6, "lifetime_ps": 110, "percent_of_heat": 2.9}, {"branch": 3, "at": "q = (0, 0, 1/9)", "equivalent_wavevectors": 2, "frequency_cm-1": 42, "speed_km_per_s": 6.0, "lifetime_ps": 72, "percent_of_heat": 2.4}, {"branch": 2, "at": "q = (0, 1/17, 0)", "equivalent_wavevectors": 2, "frequency_cm-1": 21, "speed_km_per_s": 3.4, "lifetime_ps": 240, "percent_of_heat": 2.3}, {"branch": 3, "at": "q = (0, 1/17, 1/9)", "equivalent_wavevectors": 4, "frequency_cm-1": 54, "speed_km_per_s": 5.8, "lifetime_ps": 36, "percent_of_heat": 1.8}, {"branch": 3, "at": "q = (1/5, 0, −1/9)", "equivalent_wavevectors": 2, "frequency_cm-1": 49, "speed_km_per_s": 5.9, "lifetime_ps": 52, "percent_of_heat": 1.6}, {"branch": 3, "at": "q = (0, 1/17, 0)", "equivalent_wavevectors": 2, "frequency_cm-1": 40, "speed_km_per_s": 6.4, "lifetime_ps": 43, "percent_of_heat": 1.4}, {"branch": 2, "at": "q = (1/5, 1/17, 0)", "equivalent_wavevectors": 4, "frequency_cm-1": 34, "speed_km_per_s": 3.6, "lifetime_ps": 69, "percent_of_heat": 1.3}, {"branch": 3, "at": "q = (1/5, 1/17, 0)", "equivalent_wavevectors": 4, "frequency_cm-1": 50, "speed_km_per_s": 5.5, "lifetime_ps": 29, "percent_of_heat": 1.3}], "heat_capacity_weighted_anharmonic_linewidth_percent_of_frequency": 1.5, "cubic_forces_at_classical_thermal_displacements_percent_of_harmonic": 12, "four_phonon_percent_of_heat_carrying_phonons_scattering": 6, "tunnelling_percent_of_conductivity": 2}, "ground_state": {"method": "r²SCAN", "program": "dft", "energy_above_hull_meV_per_atom": 0, "magnetic_order": "none"}, "notes_on_the_results": {"notes": ["The conductivity would be 7% higher without four-phonon scattering, and 2% lower in the relaxation-time approximation.", "Our own correction for the longest sound waves, which phono3py's mesh samples poorly, gives 11% of the conductivity.", "Tunnelling isn't calculated again for the mean values without four-phonon scattering, with one isotope of each element and in grains, but is held at 0.26 W/(m K).", "By the fitted force constants, the lowest optical mode at Γ is 85 cm⁻¹, moving the atoms mostly along b, with 99% of its kinetic energy on Hf (69% on Hf1 and 30% on Hf2); and the lowest mode of the waves that double the cell, at q = (1, 0, 1/2), is 53 cm⁻¹, with 95% of its kinetic energy on Hf (48% on Hf2 and 47% on Hf1).", "A separate calculation of its harmonic spectrum, by frozen waves, found no imaginary mode at its own wavevectors."]}, "run_times": {"this_property": ["Drawing of randomly displaced supercells: 2 s on 4 vCPUs (AMD EPYC).", "r²SCAN single point, 180 runs: from 10 s (21 atoms, 18 k-points) to 46 s (35 atoms, 15 k-points) on 4 vCPUs (AMD EPYC), summing to 78 min.", "r²SCAN single point, 30 runs: from 12 s (21 atoms, 60 k-points) to 30 s (35 atoms, 36 k-points) on 16 vCPUs (AMD EPYC), summing to 8.1 min.", "r²SCAN DFPT permittivity and Born charges with their ground state (7 atoms, 240 k-points, further k-points of its own for the field's response): 51 s on 16 vCPUs (AMD EPYC).", "phono3py and FourPhonon, phonon Boltzmann transport with three-phonon scattering and randomly sampled four-phonon processes, after a fit of force constants to given forces (7 atoms, 1,530 three-phonon q-points): 4.7 min on 16 vCPUs (AMD EPYC).", "Together these used 8.8 vCPU-hours."]}}